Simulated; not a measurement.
{"formula": "Ba2Y2O5", "space_group": "C2/m", "property": "electronic permittivity and Born charges", "method": {"name": "HSE06 perturbation theory, with the ions held, on the structure from r²SCAN", "program": "dft", "known_error": "In our tests of HSE06 on 19 crystals without moments, the electronic permittivity was typically 2% from the measured one, and at worst 35% too low."}, "notes": ["The indices and the reflectance, at normal incidence, hold well below the gap and above the vibrations, and the polarisability is by Clausius and Mossotti's relation. A single permittivity is a mean over directions, and the single index and the reflectance follow from the mean electronic permittivity. The principal indices are listed lowest first, and the birefringence is their spread.", "Tensors have x along a and y in the plane of a and b, and a Born tensor is that of the atom at its site's listed position, with a row for each direction of the field. An element's sites are numbered in the structure's order.", "The structure's stability wasn't tested in HSE06.", "The remaining notes are on the crystal's structure and ground state.", "The gap in r²SCAN is typically 20 to 30% too narrow, by our tests."], "caution": "The crystal's structure or ground state is in some doubt; see the notes after the results.", "values": {"electronic_permittivity": 3.69, "refractive_index": 1.92, "principal_refractive_indices": [1.911, 1.924, 1.93], "birefringence": 0.02, "reflectance_below_the_gap": 0.1, "electronic_polarisability_Å3_per_formula_unit": 17.7, "electronic_permittivity_tensor": [[3.68, 0, 0.03], [0, 3.73, 0], [0.03, 0, 3.67]], "born_charges_e": [{"site": "Ba", "mean": 2.65, "tensor": [[2.63, 0, 0.01], [0, 2.76, 0], [0, 0, 2.54]]}, {"site": "Y", "mean": 3.59, "tensor": [[3.49, 0, 0.03], [0, 3.53, 0], [0.06, 0, 3.73]]}, {"site": "O1", "mean": -2.55, "tensor": [[-2.11, 0, 0.35], [0, -2.83, 0], [0.22, 0, -2.73]]}, {"site": "O2", "mean": -2.49, "tensor": [[-2.86, 0, 0.08], [0, -1.85, 0], [0.17, 0, -2.77]]}, {"site": "O3", "mean": -2.46, "tensor": [[-2.21, 0, -0.3], [0, -3.03, 0], [-0.34, 0, -2.14]]}]}, "structure": {"cell": {"a": 12.346, "b": 4.299, "c": 7.082, "beta": 123.71}, "sites": [["Ba", "4i", 0.3702, 0, 0.0214], ["Y", "4i", 0.1125, 0, 0.4132], ["O", "2a", 0, 0, 0], ["O", "4i", 0.1133, 0, 0.7265], ["O", "4i", 0.3442, 0, 0.6188]], "relaxed_in": "r²SCAN", "starting_structure": "a calculated one from the Alexandria database"}, "ground_state": {"method": "r²SCAN", "program": "dft", "energy_above_hull_meV_per_atom": 56, "magnetic_order": "none"}, "notes_on_the_results": {"notes": ["The remaining notes are on the crystal's structure and ground state.", "Another structure of this formula, one built by analogy in space group Pbam, lies 5 meV per atom below the crystal."]}, "run_times": {"this_property": ["HSE06 single point (9 atoms, 24 k-points): 8 s on 16 vCPUs (AMD EPYC).", "HSE06 DFPT permittivity and Born charges with their ground state, 2 runs (9 atoms): 7.3 min (24 k-points) and 7.3 min (72 k-points) on 16 vCPUs (AMD EPYC).", "Together these used 4.0 vCPU-hours."]}}